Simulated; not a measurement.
{"formula": "BaCoIrAs2", "space_group": "I-4m2", "property": "Bader charges", "method": {"name": "r²SCAN, with Bader's analysis of the density", "program": "our DFT code", "known_error": "In our tests on over 100 crystals, our DFT code's and VASP's mean charges of an element differed by 0.01 e in the median, and by about 0.3 e at most, in perchlorates, where our DFT code's match a calculation with all the electrons."}, "notes": ["A Bader charge is not an oxidation state: in a salt it's usually smaller, and in an alloy it also counts how the atoms share the space.", "Our own script averages the atoms' charges, and gives any maximum of the density on a bond between two like atoms of a non-metal or metalloid to those atoms.", "Electrons between the atoms, as in an electride, count as an atom's unless the density has a maximum there.", "The values leave out spin–orbit coupling.", "The remaining notes are on the crystal's structure and ground state.", "r²SCAN puts the magnetic metals Cr, Fe and Co too low in energy beside many of their compounds, so one that has been made can seem unstable, most of all where that element is among its competing phases.", "r²SCAN can give a metal moments that are too large, or that the real one lacks, and can choose the wrong order."], "values": {"mean_charges_e": {"Ba": 1.32, "Co": 0.27, "Ir": -0.64, "As": -0.48}, "mean_basin_volumes_Å3": {"Ba": 26.2, "Co": 13.0, "Ir": 21.4, "As": 22.2}}, "structure": {"cell": {"a": 4.088, "c": 12.569}, "sites": [["Ba", "2a", 0, 0, 0], ["Co", "2c", 0, 0.5, 0.25], ["Ir", "2d", 0, 0.5, 0.75], ["As", "4e", 0, 0, 0.3506]], "relaxed_in": "r²SCAN", "starting_structure": "a calculated one from the Alexandria database"}, "ground_state": {"method": "r²SCAN", "program": "our DFT code", "energy_above_hull_meV_per_atom": 22, "magnetic_order": "antiferromagnetic"}, "run_times": {"this_property": ["Our DFT code, r²SCAN single point with Bader charges (10 atoms, 432 k-points, spin-polarised): 75 s on 16 vCPUs (AMD EPYC)."]}}